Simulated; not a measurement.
{"formula": "BaTe4O9", "space_group": "C2/c", "property": "point defect", "of": {"defect": "interstitial H"}, "method": {"name": "DD-RSH-CAM supercell at one k-point, with the atoms held where r²SCAN left them after a search in PBEsol, and corrected for its size", "program": "VASP 6.6.1, with our DFT code for the band gap and the permittivities, and pydefect 0.10.1 for the correction"}, "notes": ["Charges from +1 to −1 were calculated, in a supercell of 112 atoms whose images lie 9.1 Å apart. There, at one mean-value k-point, away from Γ, VASP relaxed eleven defect structures with PBEsol, and then, with r²SCAN, the best at each charge that the defect held. A relaxation stops, often at its first step in the second functional, once it is predicted to gain under 4 meV more in the first or 8 meV in the second, and that gain is counted. One that runs out of steps may have up to 50 meV left. The size correction (after Kumagai and Oba) uses a static permittivity of 10 to 32 by axis.", "VASP then ran DD-RSH-CAM on four of the defect's structures and on the perfect cell, with the atoms held. Those are the states that were stable in r²SCAN or might become so, and the hybrid hasn't tested any other charge. The valence-band top is the perfect cell's highest level, moved by r²SCAN's step from its k-point to the true top, and the gap of 5.4 eV is DD-RSH-CAM's by our DFT code. These values leave out spin–orbit coupling, which narrows the ground state's gap by 0.07 eV. DD-RSH-CAM's share of exact exchange falls from 100% at short range to 24% at long range, which is the inverse of the crystal's electronic permittivity, and is half way between at 0.4 Å.", "The exact exchange is cut off at 7.7 Å, the radius of a sphere of the supercell's volume, but the nearest images lie only 9.1 Å apart. A bond's or an ion's electrons spread over an Å or two, so they partly exchange with their own copies, which lowers the valence band, and can put a level in DD-RSH-CAM too high in the gap by perhaps 0.2 eV.", "Only its likeliest places were calculated, so a lower one may have been missed.", "The remaining notes are on the crystal's structure and ground state.", "The gap in r²SCAN is typically 20 to 30% too narrow, by our tests."], "caution": "Some of these results are doubtful; see the notes after them.", "structure": {"cell": {"a": 19.693, "b": 4.55, "c": 23.294, "beta": 113.13}, "sites": [["Ba", "8f", 0.2089, 0.2174, 0.1596], ["Te", "8f", 0.0398, 0.323, 0.6528], ["Te", "8f", 0.0831, 0.348, 0.5086], ["Te", "8f", 0.1129, 0.1727, 0.2813], ["Te", "8f", 0.197, 0.0159, 0.4498], ["O", "8f", 0.0064, 0.4975, 0.0566], ["O", "8f", 0.0602, 0.2833, 0.1822], ["O", "8f", 0.0906, 0.2145, 0.746], ["O", "8f", 0.1128, 0.2611, 0.4349], ["O", "8f", 0.1261, 0.2633, 0.6412], ["O", "8f", 0.1361, 0.311, 0.0321], ["O", "8f", 0.1672, 0.0651, 0.8607], ["O", "8f", 0.203, 0.2355, 0.2763], ["O", "8f", 0.2383, 0.1782, 0.551]], "relaxed_in": "r²SCAN", "starting_structure": "a measured one from the Crystallography Open Database"}, "values": {"stable_charges": null, "transition_levels": null}, "ground_state": {"method": "r²SCAN", "program": "our DFT code", "energy_above_hull_meV_per_atom": 0, "magnetic_order": "none"}, "notes_on_the_results": {"notes": ["Its levels in DD-RSH-CAM aren't settled, since the exact exchange reaches too far for a supercell of this shape.", "Counting from the valence-band top, the study from r²SCAN's energies, in HSE06's gap of 4.3 eV, has (+1/−1) at 2.60 eV. That puts (+1/−1) 1.70 eV below HSE06's conduction-band bottom.", "These further numbers aren't settled. By DD-RSH-CAM's own states, at +1, 0 and −1, (+1/−1) lies 1.99 eV below the conduction-band bottom."], "on_the_method": {"known_error": "This sort of defect wasn't checked systematically, but donors' levels deeper than 0.1 eV were 0.4 eV from measured ones on average, and anion vacancies' 0.2 eV."}}, "run_times": {"this_property": ["Our DFT code, r²SCAN DFPT permittivity and Born charges with their ground state (56 atoms, 12 k-points, further k-points of its own for the field's response): 67 s on 16 vCPUs (AMD EPYC).", "Our DFT code, RPA@r²SCAN dielectric matrix at one q-point with its ground state (56 atoms, 3 k-points, 4,004 empty bands, 100 eV screening cutoff): 11 min on 16 vCPUs (AMD EPYC).", "Our DFT code, DD-RSH-CAM single point (56 atoms, 12 k-points): 13 min on 32 vCPUs (AMD EPYC).", "Our DFT code, DD-RSH-CAM's screened stand-in single point with band energies (56 atoms, 12 k-points, bands at 3 k-points): 15 min on 32 vCPUs (AMD EPYC).", "Our DFT code, HSE06 single point with band energies (56 atoms, 12 k-points, bands at 3 k-points): 13 min on 32 vCPUs (AMD EPYC).", "Our DFT code, r²SCAN single point with band energies (56 atoms, 40 k-points, bands at 4 k-points): 27 s on 16 vCPUs (AMD EPYC).", "Our DFT code, r²SCAN DFPT Γ-point phonons, permittivity and Born charges with their ground state (56 atoms, 12 k-points, further k-points of its own for the field's response): 5.2 min on 16 vCPUs (AMD EPYC).", "pydefect, finite-size charge corrections, 15 runs: 2 to 4 s each on 4 vCPUs, summing to 40 s.", "Its runs, timed or not, include those on the perfect crystal, and the semilocal search for the defect's structures."]}}